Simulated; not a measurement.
{"formula": "Ta9NbO25", "space_group": "I-4", "property": "electric field gradients and quadrupole couplings", "method": {"name": "r²SCAN", "program": "dft", "known_error": "In our tests on 74 crystals, 83 quadrupole couplings of various elements lay typically 10% from the measured ones, and within 25% four times in five, though small ones can be far off."}, "notes": ["The gradients are for atoms at rest. Vzz is the tensor's principal value of largest size. A coupling is the size of eQVzz/h, for the isotope's tabulated quadrupole moment Q (Stone, IAEA, INDC(NDS)-0833, 2021). A site's number counts its element's sites in the structure's order.", "Spin–orbit coupling is left out, which can move the gradients at and beside Ta. In our tests it moved some heavy elements' by next to nothing, and Bi's in Bi₂Se₃ by over half.", "The remaining notes are on the crystal's structure and ground state.", "In a wide-gap oxide of Ti, V, Nb, Ta, Mo or W, the gap in r²SCAN is typically 0 to 15% below the measured edge of absorption, by our tests."], "caution": "Some of these results are doubtful; see the notes after them.", "structure": {"cell": {"a": 15.835, "c": 3.821}, "sites": [["Ta", "2a", 0, 0, 0], ["Ta", "8g", 0.1008, 0.22, 0.0051], ["Ta", "8g", 0.1207, 0.6795, 0.9912], ["Nb", "2c", 0, 0.5, 0.25], ["O", "2b", 0, 0, 0.5], ["O", "8g", 0.0129, 0.7217, 0.9999], ["O", "8g", 0.0507, 0.1157, 0.0031], ["O", "8g", 0.0598, 0.4221, 0.5085], ["O", "8g", 0.1124, 0.2517, 0.5048], ["O", "8g", 0.1497, 0.6606, 0.4936], ["O", "8g", 0.177, 0.7859, 0.9957]], "relaxed_in": "r²SCAN", "starting_structure": "a guess, made by putting other elements into another crystal's structure, and relaxing or resizing it with learned potentials"}, "values": {"sites": {"Ta1": {"Vzz_1e21_V_per_m2": -38.5, "asymmetry": 0.0, "isotope": "181Ta", "quadrupole_coupling_size_MHz": 2948, "highest_NQR_line_MHz": 632}, "Ta2": {"Vzz_1e21_V_per_m2": -16.4, "asymmetry": 0.25, "isotope": "181Ta", "quadrupole_coupling_size_MHz": 1257, "highest_NQR_line_MHz": 268}, "Ta3": {"Vzz_1e21_V_per_m2": -21.8, "asymmetry": 0.28, "isotope": "181Ta", "quadrupole_coupling_size_MHz": 1675, "highest_NQR_line_MHz": 356}, "Nb": {"Vzz_1e21_V_per_m2": 8.13, "asymmetry": 0.0, "Vzz_axis": "along c", "isotope": "93Nb", "quadrupole_coupling_size_MHz": 62.9, "highest_NQR_line_MHz": 10.5}, "O1": {"Vzz_1e21_V_per_m2": -0.61, "asymmetry": 0.0, "isotope": "17O", "quadrupole_coupling_size_MHz": 0.378, "highest_NQR_line_MHz": 0.113}, "O2": {"Vzz_1e21_V_per_m2": -2.42, "asymmetry": 0.38, "isotope": "17O", "quadrupole_coupling_size_MHz": 1.5, "highest_NQR_line_MHz": 0.439}, "O3": {"Vzz_1e21_V_per_m2": -1.86, "asymmetry": 0.84, "isotope": "17O", "quadrupole_coupling_size_MHz": 1.15, "highest_NQR_line_MHz": 0.313}, "O4": {"Vzz_1e21_V_per_m2": 2.46, "asymmetry": 0.43, "isotope": "17O", "quadrupole_coupling_size_MHz": 1.52, "highest_NQR_line_MHz": 0.442}, "O5": {"Vzz_1e21_V_per_m2": -3.91, "asymmetry": 0.92, "isotope": "17O", "quadrupole_coupling_size_MHz": 2.42, "highest_NQR_line_MHz": 0.649}, "O6": {"Vzz_1e21_V_per_m2": -4.19, "asymmetry": 0.83, "isotope": "17O", "quadrupole_coupling_size_MHz": 2.6, "highest_NQR_line_MHz": 0.706}, "O7": {"Vzz_1e21_V_per_m2": 1.63, "asymmetry": 0.62, "isotope": "17O", "quadrupole_coupling_size_MHz": 1.01, "highest_NQR_line_MHz": 0.284}}}, "ground_state": {"method": "r²SCAN", "program": "dft", "energy_above_hull_meV_per_atom": 0, "magnetic_order": "none"}, "notes_on_the_results": {"notes": ["By Löwdin's projections, Nb's d orbitals hold 3.08 electrons, and dxy + dx²−y² − (dxz + dyz)/2 − dz² is +0.07, with z along the axis of Vzz. These counts move charge from anions to cations, so they compare only between sites with like neighbours, and to about 0.03 electron. A positive imbalance makes Vzz more positive, but uneven p orbitals, which aren't counted, often outweigh it.", "Where the asymmetry is near 1, Vzz's sign and axis say little."]}, "run_times": {"this_property": ["r²SCAN single point with electric field gradients (35 atoms, 80 k-points): 18 s on 16 vCPUs (AMD EPYC).", "r²SCAN single point (35 atoms, 80 k-points): 23 s on 16 vCPUs (AMD EPYC).", "Together these used 11 vCPU-minutes."]}}